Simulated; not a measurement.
{"formula": "CsC3ON3", "space_group": "P2_1/c", "property": "orbital make-up of the electronic states", "method": {"name": "r²SCAN, with Löwdin's projections of the states", "program": "our DFT code", "known_error": "In our tests on 61 crystals, our DFT code and VASP agreed within 0.05 eV on a centre and 1 point on a share nine times in ten, but another choice of orbitals often changes a share by 10 to 60% of itself, and typically moves a centre by 0.1 eV, or by 0.3 for an early metal's d and 0.7 for a metal's p."}, "notes": ["Our DFT code projects the states on free atoms' orbitals, made orthogonal by Löwdin's method, and our own script averages over energy, so counts and shares are approximate.", "A shell's centre is the mean energy of the middle 80% of its filled states, over all its element's atoms, and its marks are the means around their 10% and 90% points. Its count includes its share of the bonds, so a formally empty shell has one too.", "Energies are from the valence-band top, and states are counted down to −12 eV, or −17 for Cs 5p. A shell may have gaps between its marks, so its centre is a mean and needn't be a level. Weight in a distant band can pull a mark far out, and the centre too.", "The shares of the highest filled and the lowest empty state are means over any states that are degenerate with them. Those within 0.3 eV can differ, since a flatter band nearby can outweigh that state.", "The rest of the states lies in shells that aren't named, such as most elements' outer s, or in no orbital, as between the atoms. Most metals' empty p shells aren't projected on, so their neighbours' counts and shares take in part of that weight.", "The empty d shell of Cs isn't projected on, so the other atoms' shares take in part of that weight.", "These states are calculated without spin–orbit coupling, which would split Cs 5p.", "The remaining notes are on the crystal's structure and ground state.", "The gap in r²SCAN is typically 20 to 30% too narrow, by our tests."], "caution": "Some of these results are doubtful; see the notes after them.", "structure": {"cell": {"a": 7.933, "b": 12.734, "c": 5.672, "beta": 94.73}, "sites": [["Cs", "4e", 0.21, 0.1092, 0.3691], ["C", "4e", 0.1449, 0.6457, 0.5937], ["C", "4e", 0.285, 0.6312, 0.461], ["C", "4e", 0.4505, 0.6527, 0.5579], ["O", "4e", 0.3777, 0.5845, 0.1157], ["N", "4e", 0.0259, 0.6557, 0.6978], ["N", "4e", 0.2531, 0.5952, 0.236], ["N", "4e", 0.4087, 0.1668, 0.8781]], "relaxed_in": "r²SCAN", "starting_structure": "a measured one from the Crystallography Open Database"}, "values": {"filled_shells": {"Cs 5p": {"electrons_per_atom": 6.0, "centre_eV": -7.26, "lower_mark_eV": -7.6, "upper_mark_eV": -6.1}, "C 2p": {"electrons_per_atom": 2.2, "centre_eV": -5.42, "lower_mark_eV": -10.4, "upper_mark_eV": -2.1}, "O 2p": {"electrons_per_atom": 4.4, "centre_eV": -3.67, "lower_mark_eV": -7.8, "upper_mark_eV": -0.1}, "N 2p": {"electrons_per_atom": 3.3, "centre_eV": -4.33, "lower_mark_eV": -6.7, "upper_mark_eV": -1.8}}, "shares_within_0.3_eV_of_the_valence_band_top_percent": {"O 2p": 59, "N 2p": 24, "C 2p": 3, "the rest": 14}, "shares_within_0.3_eV_of_the_conduction_band_bottom_percent": {"N 2p": 57, "O 2p": 24, "C 2p": 15, "the rest": 4}, "shares_of_the_highest_filled_state_percent": {"O 2p": 60, "N 2p": 23, "C 2p": 3, "the rest": 13}, "shares_of_the_lowest_empty_state_percent": {"N 2p": 57, "O 2p": 23, "C 2p": 15, "the rest": 5}}, "ground_state": {"method": "r²SCAN", "program": "our DFT code", "energy_above_hull_meV_per_atom": 528, "magnetic_order": "none"}, "notes_on_the_results": {"notes": ["What a shell has below the lowest energy that is counted, as in the 2s bands of N, O and F, is left out, so its count can be short. That limit may run through a band here, so the marks and centres of C 2p may depend on it.", "The highest energy at which Cs 5p holds most of the states is −6.90 eV, and the next band begins 0.30 eV above that."]}, "run_times": {"this_property": ["Our DFT code, r²SCAN single point with density of states (32 atoms, 60 k-points, 350-point k-mesh for the density of states): 71 s on 16 vCPUs (AMD EPYC)."]}}